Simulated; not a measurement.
{"series": "CH2CCCCH2* → CH2CC* + CH2C*, on the clean faces of conductors", "what_changes": "the face", "about": "These values are gathered from the members' own records, and the series may have further members that aren't given here. A pair of members is compared in the methods that have both. The methods disagree on it if two put it in opposite orders, each by more than any stated margin, and it's otherwise too close to tell if one is within that margin. Signs are counted likewise. A percentage is null where the mean size is within the margin. Agreement between methods doesn't show that they're right.", "quantities": [{"quantity": "the reaction's energy, in eV", "methods_and_checks": ["Plane-wave PAW DFT. rev-vdW-DF2 made the structures and vibrations, from starts that learned potentials proposed, and r²SCAN+rVV10, optB88-vdW and RPBE are single points on those structures. optB88-vdW is close kin to rev-vdW-DF2, so their agreement shows little, and RPBE has no dispersion, so it binds large fragments too weakly. A star marks what is adsorbed. Each fragment is alone in its cell on a clean face, where a film that grows is crowded and rough. Energies are electronic, with no zero-point energy unless they say so. Against 9 binding energies of H, O and small molecules on Ru, Rh and Ir, derived from measurements, the mean absolute error was 0.33 eV (29% of the mean size) in rev-vdW-DF2, 0.49 (43%) in r²SCAN+rVV10, 0.33 (29%) in optB88-vdW and 0.29 (25%) in RPBE. In rev-vdW-DF2, all of them were too strong. RPBE's error is mostly that of NH₃ and two alkanes, which it binds too weakly or not at all. In rev-vdW-DF2, 7 differences between them of over 0.2 eV (0.61 on average) were 25% off, and 100% had the right sign. So rev-vdW-DF2 missed our pass mark (0.2 eV and 25%, with differences under 50% off and 85% right in sign). Trends between faces are barely tested. No measured case had a halogen, a precursor or a large ligand, or was on Mo or a compound."], "members": [{"member": "CsCl-type RuSi(110)", "rev-vdW-DF2": -0.22, "r²SCAN+rVV10": -0.19, "optB88-vdW": -0.29, "RPBE": -0.34}, {"member": "ScSi(010)", "rev-vdW-DF2": 0.34, "r²SCAN+rVV10": 0.29, "optB88-vdW": 0.31, "RPBE": 0.38}], "agreement": {"margin": 0.05, "all methods but RPBE": {"on_each_member's_sign": {"agree": 2, "disagree": 0}, "on_each_pair's_order": {"agree": 1, "disagree": 0}}, "all methods": {"on_each_member's_sign": {"agree": 2, "disagree": 0}, "on_each_pair's_order": {"agree": 1, "disagree": 0}}, "r²SCAN+rVV10 against rev-vdW-DF2": {"on_each_member's_sign": {"agree": 2, "disagree": 0}, "on_each_pair's_order": {"agree": 1, "disagree": 0}, "mean_difference": -0.01, "mean_absolute_difference_as_percent_of_the_mean_size": 14.3, "mean_absolute_difference_in_changes_between_members_as_percent_of_their_mean_size": 14.3}, "optB88-vdW against rev-vdW-DF2": {"on_each_member's_sign": {"agree": 2, "disagree": 0}, "on_each_pair's_order": {"agree": 1, "disagree": 0}, "mean_difference": -0.05, "mean_absolute_difference_as_percent_of_the_mean_size": 17.9, "mean_absolute_difference_in_changes_between_members_as_percent_of_their_mean_size": 7.1}, "RPBE against rev-vdW-DF2": {"on_each_member's_sign": {"agree": 2, "disagree": 0}, "on_each_pair's_order": {"agree": 1, "disagree": 0}, "mean_difference": -0.04, "mean_absolute_difference_as_percent_of_the_mean_size": 28.6, "mean_absolute_difference_in_changes_between_members_as_percent_of_their_mean_size": 28.6}}}, {"quantity": "the barrier, as the rise from the reactants to the highest of them, the top and the products, in eV", "methods_and_checks": ["Plane-wave PAW DFT. rev-vdW-DF2 made the structures and vibrations, from starts that learned potentials proposed, and r²SCAN+rVV10, optB88-vdW and RPBE are single points on those structures. optB88-vdW is close kin to rev-vdW-DF2, so their agreement shows little, and RPBE has no dispersion, so it binds large fragments too weakly. A star marks what is adsorbed. Each fragment is alone in its cell on a clean face, where a film that grows is crowded and rough. Energies are electronic, with no zero-point energy unless they say so. Against 15 barriers of small molecules on Ru, Rh, Ir and NiAl, derived from measurements (three are those of functionals that match molecular beams, one of them RPBE), the mean absolute error was 0.41 eV (46% of the mean size) in rev-vdW-DF2, 0.50 (55%) in r²SCAN+rVV10, 0.35 (39%) in optB88-vdW and 0.16 (18%) in RPBE. On average rev-vdW-DF2 put the 7 from the gas 0.56 eV (77%) too low, the 5 splittings on the surface 0.29 eV (31%) too low and the 3 recombinations 0.28 eV (22%) too high. In rev-vdW-DF2, 29 differences between them of over 0.2 eV (0.87 on average) were 58% off, and 86% had the right sign. So rev-vdW-DF2 missed our pass mark (0.2 eV and 25%, with differences under 50% off and 85% right in sign). RPBE met it. Trends between faces are barely tested. No measured case had a halogen, a precursor or a large ligand, or was on Mo or a silicide."], "members": [{"member": "CsCl-type RuSi(110)", "rev-vdW-DF2": 0.8, "r²SCAN+rVV10": 0.91, "optB88-vdW": 0.74, "RPBE": 0.67}, {"member": "ScSi(010)", "rev-vdW-DF2": 1.3, "r²SCAN+rVV10": 1.39, "optB88-vdW": 1.31, "RPBE": 1.46}], "agreement": {"margin": 0.05, "all methods but RPBE": {"on_each_member's_sign": {"agree": 2, "disagree": 0}, "on_each_pair's_order": {"agree": 1, "disagree": 0}}, "all methods": {"on_each_member's_sign": {"agree": 2, "disagree": 0}, "on_each_pair's_order": {"agree": 1, "disagree": 0}}, "r²SCAN+rVV10 against rev-vdW-DF2": {"on_each_member's_sign": {"agree": 2, "disagree": 0}, "on_each_pair's_order": {"agree": 1, "disagree": 0}, "mean_difference": 0.1, "mean_absolute_difference_as_percent_of_the_mean_size": 9.5, "mean_absolute_difference_in_changes_between_members_as_percent_of_their_mean_size": 4.0}, "optB88-vdW against rev-vdW-DF2": {"on_each_member's_sign": {"agree": 2, "disagree": 0}, "on_each_pair's_order": {"agree": 1, "disagree": 0}, "mean_difference": -0.025, "mean_absolute_difference_as_percent_of_the_mean_size": 3.3, "mean_absolute_difference_in_changes_between_members_as_percent_of_their_mean_size": 14.0}, "RPBE against rev-vdW-DF2": {"on_each_member's_sign": {"agree": 2, "disagree": 0}, "on_each_pair's_order": {"agree": 1, "disagree": 0}, "mean_difference": 0.015, "mean_absolute_difference_as_percent_of_the_mean_size": 13.8, "mean_absolute_difference_in_changes_between_members_as_percent_of_their_mean_size": 58.0}}}]}